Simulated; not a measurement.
{"material": "A free film of monoclinic (P2₁/c) ZrO2 with (-111) faces, 5 layers of cations thick, in a 2×1 cell, at its crystal's own lattice, bare", "series": ["A free film of monoclinic (P2₁/c) ZrO2 with (-111) faces, 5 layers of cations thick, at its crystal's own lattice, bare. What changes is the cell, in which a larger one allows more reconstructions.", "A free film of a compound in the phase monoclinic (P2₁/c) with (-111) faces, 5 layers of cations thick, in a 2×1 cell, at its crystal's own lattice, bare. What changes is the compound.", "A free film of monoclinic (P2₁/c) ZrO2 with (-111) faces, in a 2×1 cell, at its crystal's own lattice, bare. What changes is the thickness."], "method": "Plane-wave PAW DFT in VASP 6.6.1, with static nuclei and a 600 eV cutoff, on a neutral periodic film of Zr40O80 with 14 Å of vacuum and a dipole correction. It was cut from the crystal's r²SCAN+rVV10 structure (indexed on a cell of 5.130, 5.234 and 5.291 Å at 90.0°, 99.1° and 90.0°), with a face of 13.519 × 7.328 Å at 63.6°. Energies are on a 1×1 k-mesh that is shifted off Γ. Levels are on a 1×2 one with Γ, which can miss a band's edge, and so are HSE06's energies, as differences from r²SCAN+rVV10's. One-shot HSE06 is HSE06's energy and levels on r²SCAN+rVV10's orbitals, without self-consistency. There is no vibrational energy, substrate or electrode. The learned potential PET-MAD, with an electrostatic term of ours, relaxed 407 arrangements of a face on 1 cut between the layers of cations, with the inside held, and then 14 whole films. With its steps, r²SCAN+rVV10 relaxed 1 structure. No larger cell was searched, and no other phase unless the film fell into it. Every atom was free, with no symmetry. The other functionals' values are single points on that structure and on its crystal's. By our own marks, a film keeps its phase if at most a twentieth of its middle layers' bonds break, as few are new, and as vectors they lie within 0.42 Å of the crystal's on average. A bond that moves by over 1.2 Å counts as broken.", "known_errors": ["r²SCAN+rVV10's bare surface energies, as means over Wulff shapes, against 17 measured on oxides, nearly all by calorimetry on powders: 28% off on average (our mark is 25%), and 7 are too large in size; the changes between them are 79% off (mark 50%), and 37 of 49 go the right way. This missed our marks. The measurements disagree too: monoclinic ZrO2 has 3.45 J/m² by its heat of solution (Radha et al., 2009), and 1.93 by that of adsorbing water (Drazin and Castro, 2015).", "r²SCAN+rVV10's shifts of the outer atoms, against 18 from diffraction on TiO2, Al2O3, MgO and ZnO: 64% off on average (our mark is 40%), and 12 are too large in size; 16 of 18 have the right sign. This missed our marks.", "The crystals' ionisation energies in HSE06, one-shot or self-consistent, against 9 from photoemission on oxides and GaN: 7% off on average (our mark is 10%), and 3 are too large in size; the changes between them are 71% off (mark 50%), and 24 of 27 go the right way. This missed our marks.", "A search with twice the effort, from another seed, found a lower form, by over 0.02 J/m², in 0 of 40 bare films that keep their phase. The largest gain was 0.00 J/m², or 0% of their mean surface energy.", "The records give the forms so found, but a film with no such start may have missed as much.", "In PBEsol, Quantum ESPRESSO's energies for each area differ from VASP's by 1.1% on average, in 82 of our bare films.", "On average over the 319 of our bare ZrO2 films that had both, one-shot HSE06 differs from self-consistent HSE06 by 0.2% in the energy for each area, +0.05 eV (+0.6%) in the ionisation energy and +0.12 eV (+2.4%) in the gap."], "thickness_at_the_crystal's_density_nm": 1.58, "r²SCAN+rVV10_phase": "Of the 100 bonds that its middle has as cut, it has broken 0, and it has made 0 new. As vectors they lie 0.03 Å from the crystal's. The coordination there is 6.7. So it keeps its phase.", "energies": {"about": "The film's energy over that of its crystal, for the area of its two faces, so it's their mean.", "surface_energy_J_per_m2": {"r²SCAN+rVV10": 1.363, "r²SCAN": 1.14, "PBEsol": 1.083, "LDA": 1.295, "one-shot HSE06": 1.043, "spread_as_percent_of_the_main_value": 23}, "the_compound's_usual_phase": "monoclinic (P2₁/c)", "the_film's_energy_over_that_phase's_crystal_meV_per_cation": {"r²SCAN+rVV10": 377.6, "r²SCAN": 315.9, "PBEsol": 300.0, "LDA": 358.9, "one-shot HSE06": 288.9}}, "r²SCAN+rVV10_stress": {"about": "The film's stress beyond its crystal's, as the mean of its two faces. It's positive where a face would shrink, and x is along the cell's first axis.", "surface_stress_N_per_m": {"xx": 3.62, "yy": 2.2, "xy": 0.17}}, "levels_eV": {"the_top's_vacuum_over_the_bottom's": {"r²SCAN+rVV10": 0.0, "r²SCAN": 0.0, "PBEsol": 0.0, "LDA": 0.0}, "about_the_edges": "Against the vacuum beside each face. The film's own edges are its last filled and first empty levels, wherever in the film they lie. The crystal's edges are those of the bulk, placed by the mean potential at the middle layers' cations, so they leave out surface states and confinement.", "the_film's_own_edges": {"r²SCAN+rVV10": {"top": {"ionisation_energy": 6.85, "electron_affinity": 2.93}, "bottom": {"ionisation_energy": 6.85, "electron_affinity": 2.92}, "gap": 3.92}, "one-shot HSE06": {"top": {"ionisation_energy": 7.6, "electron_affinity": 2.49}, "bottom": {"ionisation_energy": 7.6, "electron_affinity": 2.49}, "gap": 5.11}}, "the_crystal's_edges": {"r²SCAN+rVV10": {"top": {"ionisation_energy": 7.16, "electron_affinity": 3.02}, "bottom": {"ionisation_energy": 7.16, "electron_affinity": 3.02}, "gap": 4.15}, "one-shot HSE06": {"top": {"ionisation_energy": 7.89, "electron_affinity": 2.58}, "bottom": {"ionisation_energy": 7.89, "electron_affinity": 2.58}, "gap": 5.31}}}, "r²SCAN+rVV10_structure": {"about": "Coordinations are Hoppe's effective ones, with their weighted bond lengths. An anion's charge is Bader's, with its hydrogens'. A face's anions are those down to 1.2 Å under its outer layer of cations.", "space_group_within_0.05_A": "P-1", "its_cut_leaves_two_like_faces": true, "the_crystal": {"coordination": 6.7, "bond_A": 2.143, "bader_charge_e": 2.68, "anions": ["8 O on 3 cations at 2.10 Å, -1.31 e", "8 O on 4 cations at 2.21 Å, -1.36 e"]}, "layers_of_cations_from_the_top": {"coordination": [5.8, 6.8, 6.7, 6.8, 5.8], "bond_A": [2.123, 2.143, 2.142, 2.143, 2.123], "bader_charge_e": [2.64, 2.68, 2.68, 2.68, 2.64]}, "spacings_between_them_A": [3.177, 3.167, 3.167, 3.177], "their_changes_from_the_crystal's_percent": [0.5, 0.2, 0.2, 0.5], "each_face's_anions_and_any_foreign_ones_inside": {"top": ["2 O on 2 cations at 1.98 Å, -1.21 e", "8 O on 3 cations at 2.15 Å, -1.34 e", "4 O on 4 cations at 2.20 Å, -1.37 e"], "bottom": ["2 O on 2 cations at 1.98 Å, -1.21 e", "8 O on 3 cations at 2.15 Å, -1.34 e", "4 O on 4 cations at 2.20 Å, -1.37 e"]}, "cell_A": [[13.519, 0.0, 0.0], [3.255, 6.566, 0.0], [0.0, 0.0, 29.1]], "fractional_positions": {"O": "0.3872 0.2246 0.7601; 0.8872 0.2246 0.7601; 0.0766 0.3563 0.7451; 0.5766 0.3563 0.7451; 0.8435 0.8675 0.7417; 0.3435 0.8675 0.7417; 0.6943 0.5340 0.7287; 0.1943 0.5340 0.7287; 0.0602 0.8971 0.7205; 0.5602 0.8971 0.7205; 0.8984 0.5414 0.6931; 0.3984 0.5414 0.6931; 0.6755 0.0654 0.6863; 0.1755 0.0654 0.6863; 0.8519 0.1942 0.6743; 0.3519 0.1942 0.6743; 0.0461 0.6094 0.6526; 0.5461 0.6094 0.6526; 0.2258 0.7203 0.6393; 0.7258 0.7203 0.6393; 0.0031 0.2440 0.6318; 0.5031 0.2440 0.6318; 0.8465 0.8910 0.6158; 0.3465 0.8910 0.6158; 0.2069 0.2696 0.6011; 0.7069 0.2696 0.6011; 0.0498 0.9139 0.5858; 0.5498 0.9139 0.5858; 0.8279 0.4406 0.5789; 0.3279 0.4406 0.5789; 0.0092 0.5591 0.5664; 0.5092 0.5591 0.5664; 0.1991 0.9662 0.5428; 0.6991 0.9662 0.5428; 0.3778 0.0904 0.5297; 0.8778 0.0904 0.5297; 0.1575 0.6125 0.5229; 0.6575 0.6125 0.5229; 0.9986 0.2610 0.5072; 0.4986 0.2610 0.5072; 0.3605 0.6350 0.4927; 0.8605 0.6350 0.4927; 0.2017 0.2834 0.4771; 0.7017 0.2834 0.4771; 0.9813 0.8055 0.4703; 0.4813 0.8055 0.4703; 0.1599 0.9301 0.4571; 0.6599 0.9301 0.4571; 0.3502 0.3363 0.4335; 0.8502 0.3363 0.4335; 0.5313 0.4551 0.4211; 0.0313 0.4551 0.4211; 0.3094 0.9818 0.4141; 0.8094 0.9818 0.4141; 0.1523 0.6261 0.3989; 0.6523 0.6261 0.3989; 0.5127 0.0044 0.3841; 0.0128 0.0044 0.3841; 0.3561 0.6516 0.3682; 0.8561 0.6516 0.3682; 0.1334 0.1754 0.3606; 0.6334 0.1754 0.3606; 0.3130 0.2865 0.3473; 0.8130 0.2865 0.3473; 0.5075 0.7007 0.3257; 0.0075 0.7007 0.3257; 0.6836 0.8301 0.3136; 0.1836 0.8301 0.3136; 0.4608 0.3541 0.3069; 0.9608 0.3541 0.3069; 0.2990 0.9984 0.2795; 0.7990 0.9984 0.2795; 0.6649 0.3612 0.2711; 0.1649 0.3612 0.2711; 0.5156 0.0280 0.2583; 0.0156 0.0280 0.2583; 0.2826 0.5390 0.2549; 0.7826 0.5390 0.2549; 0.4719 0.6709 0.2399; 0.9719 0.6709 0.2399", "Zr": "0.7600 0.2101 0.7296; 0.2600 0.2101 0.7296; 0.0166 0.6539 0.7204; 0.5166 0.6539 0.7204; 0.4918 0.2119 0.7111; 0.9918 0.2119 0.7111; 0.7369 0.7621 0.7109; 0.2369 0.7621 0.7109; 0.9072 0.5781 0.6205; 0.4072 0.5781 0.6205; 0.1661 0.0345 0.6125; 0.6661 0.0345 0.6125; 0.8862 0.1293 0.6057; 0.3862 0.1293 0.6057; 0.1488 0.5788 0.5965; 0.6488 0.5788 0.5965; 0.0591 0.9500 0.5115; 0.5591 0.9500 0.5115; 0.3210 0.3969 0.5027; 0.8210 0.3969 0.5027; 0.0383 0.4990 0.4972; 0.5383 0.4990 0.4972; 0.3000 0.9461 0.4884; 0.8000 0.9461 0.4884; 0.2105 0.3169 0.4034; 0.7105 0.3169 0.4034; 0.4730 0.7663 0.3943; 0.9730 0.7663 0.3943; 0.1931 0.8611 0.3874; 0.6931 0.8611 0.3874; 0.4521 0.3173 0.3795; 0.9521 0.3173 0.3795; 0.6222 0.1333 0.2891; 0.1222 0.1333 0.2891; 0.3673 0.6835 0.2889; 0.8673 0.6835 0.2889; 0.3426 0.2413 0.2796; 0.8426 0.2413 0.2796; 0.5993 0.6847 0.2704; 0.0993 0.6847 0.2704"}}, "run_times": ["a crystal's r²SCAN+rVV10 relaxation in VASP, with steps from PET-MAD (12 atoms): 274 s on 16 vCPUs (AMD EPYC).", "a search of the faces with the learned potential PET-MAD, 4 runs (60 to 120 atoms): 151 to 653 s each on 16 vCPUs (AMD EPYC, Intel Xeon).", "a film's r²SCAN+rVV10 relaxation in VASP, with steps from PET-MAD (60 atoms): 602 s on 16 vCPUs (AMD EPYC).", "a film's r²SCAN+rVV10 relaxation in VASP, with steps from PET-MAD (120 atoms): 916 s on 32 vCPUs (AMD EPYC).", "relaxations with the learned potential PET-MAD (60 atoms): 57 s on 8 vCPUs (AMD EPYC).", "a film's single points in VASP, in r²SCAN+rVV10, r²SCAN, PBEsol and the LDA, with Bader's charges by critic2 (120 atoms): 2,000 s on 32 vCPUs (AMD EPYC).", "a film's one-shot HSE06 single point in VASP, after one in r²SCAN+rVV10 (120 atoms): 2,677 s on 32 vCPUs (AMD EPYC).", "a crystal's single points in VASP, in r²SCAN+rVV10, r²SCAN, PBEsol and the LDA, with Bader's charges by critic2 (24 atoms): 361 s on 8 vCPUs (AMD EPYC).", "a crystal's one-shot HSE06 single point in VASP, after one in r²SCAN+rVV10 (24 atoms): 288 s on 16 vCPUs (AMD EPYC).", "a crystal's single points in VASP, in r²SCAN+rVV10, r²SCAN, PBEsol and the LDA, with Bader's charges by critic2 (12 atoms): 179 s on 16 vCPUs (AMD EPYC).", "a crystal's one-shot HSE06 single point in VASP, after one in r²SCAN+rVV10 (12 atoms): 197 s on 8 vCPUs (AMD EPYC)."]}